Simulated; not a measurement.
{"formula": "In4GeS4", "space_group": "Pa-3", "property": "infrared spectrum", "method": {"name": "r²SCAN, from the harmonic vibrations at Γ and the Born charges", "program": "dft", "known_error": "In our tests of r²SCAN on 200 measured infrared and Raman lines of 41 crystals, half of the frequencies were within 1.6% and nine in ten within 7%, soft ones worst, but no intensity was compared with a measurement."}, "notes": ["By symmetry, the optical modes are 9Ag + 9Eg + 27Tg, seen in Raman spectra alone; 26Tu, seen in infrared spectra alone; and 9Au + 9Eu, seen in neither.", "Only a few kinds of bond are examined in naming a mode's motion, so it may also stretch others.", "The lines are at their harmonic, transverse frequencies. Stability away from Γ wasn't calculated. Intensities are areas, averaged over directions and for a mole of the formula as it's written. A relative one has the largest as 100, and is null where symmetry forbids the line. Only the main shares of the kinetic energy are given.", "The remaining notes are on the crystal's structure and ground state.", "The gap in r²SCAN is typically 20 to 30% too narrow, by our tests."], "values": {"infrared_active_lines": 26, "strongest_line_cm-1": 259, "its_intensity_km_per_mol": 874, "total_intensity_km_per_mol": 3236, "highest_polar_longitudinal_frequency_cm-1": 330, "lines": [{"frequency_cm-1": 44, "symmetry": "Ag", "relative_intensity": null, "raman_active": true, "kinetic_energy": "In 73%"}, {"frequency_cm-1": 47, "symmetry": "Eg", "relative_intensity": null, "raman_active": true, "kinetic_energy": "In 77%, S 17%"}, {"frequency_cm-1": 47, "symmetry": "Tg", "relative_intensity": null, "raman_active": true, "kinetic_energy": "In 79%, S 16%"}, {"frequency_cm-1": 50, "symmetry": "Tu", "relative_intensity": 0, "raman_active": false, "kinetic_energy": "In 77%"}, {"frequency_cm-1": 51, "symmetry": "Eu", "relative_intensity": null, "raman_active": false, "kinetic_energy": "In 75%"}, {"frequency_cm-1": 53, "symmetry": "Tu", "relative_intensity": 0, "raman_active": false, "kinetic_energy": "In 81%, S 16%"}, {"frequency_cm-1": 54, "symmetry": "Tg", "relative_intensity": null, "raman_active": true, "kinetic_energy": "In 77%"}, {"frequency_cm-1": 58, "symmetry": "Au", "relative_intensity": null, "raman_active": false, "kinetic_energy": "In 74%, Ge 17%"}, {"frequency_cm-1": 58, "symmetry": "Tg", "relative_intensity": null, "raman_active": true, "kinetic_energy": "In 83%"}, {"frequency_cm-1": 58, "symmetry": "Eg", "relative_intensity": null, "raman_active": true, "kinetic_energy": "In 80%"}, {"frequency_cm-1": 60, "symmetry": "Tg", "relative_intensity": null, "raman_active": true, "kinetic_energy": "In 76%"}, {"frequency_cm-1": 61, "symmetry": "Tu", "relative_intensity": 0, "raman_active": false, "kinetic_energy": "In 82%, S 17%"}, {"frequency_cm-1": 62, "symmetry": "Eu", "relative_intensity": null, "raman_active": false, "kinetic_energy": "In 84%"}, {"frequency_cm-1": 63, "symmetry": "Tg", "relative_intensity": null, "raman_active": true, "kinetic_energy": "In 79%"}, {"frequency_cm-1": 65, "symmetry": "Au", "relative_intensity": null, "raman_active": false, "kinetic_energy": "In 75%, S 25%"}, {"frequency_cm-1": 68, "symmetry": "Tu", "relative_intensity": 0, "raman_active": false, "kinetic_energy": "In 83%"}, {"frequency_cm-1": 71, "symmetry": "Tu", "relative_intensity": 0, "raman_active": false, "kinetic_energy": "In 66%, Ge 21%"}, {"frequency_cm-1": 72, "symmetry": "Ag", "relative_intensity": null, "raman_active": true, "kinetic_energy": "In 78%"}, {"frequency_cm-1": 73, "symmetry": "Tg", "relative_intensity": null, "raman_active": true, "kinetic_energy": "In 80%"}, {"frequency_cm-1": 73, "symmetry": "Tu", "relative_intensity": 1, "raman_active": false, "kinetic_energy": "In 76%"}, {"frequency_cm-1": 77, "symmetry": "Eu", "relative_intensity": null, "raman_active": false, "kinetic_energy": "In 79%"}, {"frequency_cm-1": 79, "symmetry": "Tg", "relative_intensity": null, "raman_active": true, "kinetic_energy": "In 74%, S 16%"}, {"frequency_cm-1": 80, "symmetry": "Eg", "relative_intensity": null, "raman_active": true, "kinetic_energy": "In 81%"}, {"frequency_cm-1": 87, "symmetry": "Tu", "relative_intensity": 0, "raman_active": false, "kinetic_energy": "In 80%"}, {"frequency_cm-1": 89, "symmetry": "Tg", "relative_intensity": null, "raman_active": true, "kinetic_energy": "In 76%, S 18%"}, {"frequency_cm-1": 91, "symmetry": "Tg", "relative_intensity": null, "raman_active": true, "kinetic_energy": "In 78%, S 17%"}, {"frequency_cm-1": 96, "symmetry": "Tu", "relative_intensity": 3, "raman_active": false, "kinetic_energy": "In 76%, S 20%"}, {"frequency_cm-1": 100, "symmetry": "Tu", "relative_intensity": 0, "raman_active": false, "kinetic_energy": "In 77%, S 19%"}, {"frequency_cm-1": 100, "symmetry": "Au", "relative_intensity": null, "raman_active": false, "kinetic_energy": "In 63%, S 23%"}, {"frequency_cm-1": 101, "symmetry": "Eg", "relative_intensity": null, "raman_active": true, "kinetic_energy": "In 82%, S 15%"}, {"frequency_cm-1": 102, "symmetry": "Tg", "relative_intensity": null, "raman_active": true, "kinetic_energy": "In 78%, S 21%"}, {"frequency_cm-1": 104, "symmetry": "Eu", "relative_intensity": null, "raman_active": false, "kinetic_energy": "In 75%, S 23%"}, {"frequency_cm-1": 105, "symmetry": "Tu", "relative_intensity": 0, "raman_active": false, "kinetic_energy": "In 77%, S 20%"}, {"frequency_cm-1": 105, "symmetry": "Ag", "relative_intensity": null, "raman_active": true, "kinetic_energy": "In 70%, S 27%"}, {"frequency_cm-1": 114, "symmetry": "Tg", "relative_intensity": null, "raman_active": true, "kinetic_energy": "In 72%, S 18%"}, {"frequency_cm-1": 133, "symmetry": "Tg", "relative_intensity": null, "raman_active": true, "kinetic_energy": "In 75%, S 24%"}, {"frequency_cm-1": 136, "symmetry": "Au", "relative_intensity": null, "raman_active": false, "kinetic_energy": "In 82%, S 18%"}, {"frequency_cm-1": 138, "symmetry": "Tu", "relative_intensity": 0, "raman_active": false, "kinetic_energy": "In 83%, S 17%"}, {"frequency_cm-1": 141, "symmetry": "Ag", "relative_intensity": null, "raman_active": true, "kinetic_energy": "In 71%, S 29%"}, {"frequency_cm-1": 190, "symmetry": "Tu", "relative_intensity": 16, "raman_active": false, "kinetic_energy": "S 55%, Ge 36%"}, {"frequency_cm-1": 196, "symmetry": "Tg", "relative_intensity": null, "raman_active": true, "kinetic_energy": "S 55%, Ge 34%"}, {"frequency_cm-1": 199, "symmetry": "Ag", "relative_intensity": null, "raman_active": true, "kinetic_energy": "S 45%, Ge 33%, In 23%"}, {"frequency_cm-1": 204, "symmetry": "Tu", "relative_intensity": 13, "raman_active": false, "kinetic_energy": "S 43%, Ge 43%", "motion": "stretches In–Ge"}, {"frequency_cm-1": 205, "symmetry": "Au", "relative_intensity": null, "raman_active": false, "kinetic_energy": "Ge 47%, S 41%", "motion": "stretches In–Ge"}, {"frequency_cm-1": 209, "symmetry": "Eg", "relative_intensity": null, "raman_active": true, "kinetic_energy": "Ge 49%, S 32%, In 18%", "motion": "stretches In–Ge"}, {"frequency_cm-1": 210, "symmetry": "Tu", "relative_intensity": 5, "raman_active": false, "kinetic_energy": "Ge 59%, S 25%, In 15%", "motion": "stretches In–Ge"}, {"frequency_cm-1": 210, "symmetry": "Eu", "relative_intensity": null, "raman_active": false, "kinetic_energy": "Ge 55%, S 33%", "motion": "stretches In–Ge"}, {"frequency_cm-1": 210, "symmetry": "Tg", "relative_intensity": null, "raman_active": true, "kinetic_energy": "Ge 60%, S 22%, In 18%", "motion": "stretches In–Ge"}, {"frequency_cm-1": 214, "symmetry": "Tg", "relative_intensity": null, "raman_active": true, "kinetic_energy": "Ge 64%, In 20%, S 15%", "motion": "stretches In–Ge"}, {"frequency_cm-1": 226, "symmetry": "Tg", "relative_intensity": null, "raman_active": true, "kinetic_energy": "S 50%, In 32%, Ge 18%"}, {"frequency_cm-1": 228, "symmetry": "Tu", "relative_intensity": 50, "raman_active": false, "kinetic_energy": "S 43%, In 31%, Ge 25%", "motion": "stretches In–Ge and In–S"}, {"frequency_cm-1": 229, "symmetry": "Ag", "relative_intensity": null, "raman_active": true, "kinetic_energy": "Ge 37%, In 36%, S 27%", "motion": "stretches In–Ge"}, {"frequency_cm-1": 233, "symmetry": "Eg", "relative_intensity": null, "raman_active": true, "kinetic_energy": "S 56%, In 25%, Ge 20%"}, {"frequency_cm-1": 234, "symmetry": "Tu", "relative_intensity": 3, "raman_active": false, "kinetic_energy": "S 43%, In 32%, Ge 25%", "motion": "stretches In–Ge and In–S"}, {"frequency_cm-1": 236, "symmetry": "Au", "relative_intensity": null, "raman_active": false, "kinetic_energy": "S 41%, In 40%, Ge 20%"}, {"frequency_cm-1": 237, "symmetry": "Eu", "relative_intensity": null, "raman_active": false, "kinetic_energy": "S 56%, In 32%", "motion": "stretches In–S"}, {"frequency_cm-1": 238, "symmetry": "Tg", "relative_intensity": null, "raman_active": true, "kinetic_energy": "S 57%, In 34%", "motion": "stretches In–S"}, {"frequency_cm-1": 239, "symmetry": "Tg", "relative_intensity": null, "raman_active": true, "kinetic_energy": "S 61%, In 28%", "motion": "stretches In–S"}, {"frequency_cm-1": 243, "symmetry": "Tu", "relative_intensity": 34, "raman_active": false, "kinetic_energy": "S 69%, In 29%", "motion": "stretches In–S"}, {"frequency_cm-1": 246, "symmetry": "Tu", "relative_intensity": 23, "raman_active": false, "kinetic_energy": "S 47%, In 37%, Ge 16%", "motion": "stretches In–S and In–Ge"}, {"frequency_cm-1": 248, "symmetry": "Au", "relative_intensity": null, "raman_active": false, "kinetic_energy": "S 69%, In 30%", "motion": "stretches In–S"}, {"frequency_cm-1": 256, "symmetry": "Tg", "relative_intensity": null, "raman_active": true, "kinetic_energy": "S 81%, In 16%", "motion": "stretches In–S"}, {"frequency_cm-1": 257, "symmetry": "Ag", "relative_intensity": null, "raman_active": true, "kinetic_energy": "S 76%, In 24%", "motion": "stretches In–S"}, {"frequency_cm-1": 259, "symmetry": "Eg", "relative_intensity": null, "raman_active": true, "kinetic_energy": "S 84%", "motion": "stretches In–S"}, {"frequency_cm-1": 259, "symmetry": "Tu", "relative_intensity": 100, "raman_active": false, "kinetic_energy": "S 85%", "motion": "stretches In–S"}, {"frequency_cm-1": 263, "symmetry": "Eu", "relative_intensity": null, "raman_active": false, "kinetic_energy": "S 85%", "motion": "stretches In–S"}, {"frequency_cm-1": 264, "symmetry": "Tg", "relative_intensity": null, "raman_active": true, "kinetic_energy": "S 85%", "motion": "stretches In–S"}, {"frequency_cm-1": 267, "symmetry": "Tu", "relative_intensity": 52, "raman_active": false, "kinetic_energy": "S 85%", "motion": "stretches In–S"}, {"frequency_cm-1": 271, "symmetry": "Tu", "relative_intensity": 34, "raman_active": false, "kinetic_energy": "S 88%", "motion": "stretches In–S"}, {"frequency_cm-1": 273, "symmetry": "Eg", "relative_intensity": null, "raman_active": true, "kinetic_energy": "S 88%", "motion": "stretches In–S"}, {"frequency_cm-1": 274, "symmetry": "Tg", "relative_intensity": null, "raman_active": true, "kinetic_energy": "S 86%", "motion": "stretches In–S"}, {"frequency_cm-1": 276, "symmetry": "Ag", "relative_intensity": null, "raman_active": true, "kinetic_energy": "S 80%, In 19%", "motion": "stretches In–S"}, {"frequency_cm-1": 277, "symmetry": "Eu", "relative_intensity": null, "raman_active": false, "kinetic_energy": "S 82%", "motion": "stretches In–S"}, {"frequency_cm-1": 278, "symmetry": "Tu", "relative_intensity": 17, "raman_active": false, "kinetic_energy": "S 84%", "motion": "stretches In–S"}, {"frequency_cm-1": 280, "symmetry": "Tg", "relative_intensity": null, "raman_active": true, "kinetic_energy": "S 84%", "motion": "stretches In–S"}, {"frequency_cm-1": 282, "symmetry": "Tg", "relative_intensity": null, "raman_active": true, "kinetic_energy": "S 77%, In 20%", "motion": "stretches In–S"}, {"frequency_cm-1": 282, "symmetry": "Tu", "relative_intensity": 0, "raman_active": false, "kinetic_energy": "S 81%", "motion": "stretches In–S"}, {"frequency_cm-1": 290, "symmetry": "Au", "relative_intensity": null, "raman_active": false, "kinetic_energy": "S 86%", "motion": "stretches In–S"}, {"frequency_cm-1": 293, "symmetry": "Tg", "relative_intensity": null, "raman_active": true, "kinetic_energy": "S 87%", "motion": "stretches In–S"}, {"frequency_cm-1": 296, "symmetry": "Tu", "relative_intensity": 0, "raman_active": false, "kinetic_energy": "S 91%", "motion": "stretches In–S"}, {"frequency_cm-1": 297, "symmetry": "Ag", "relative_intensity": null, "raman_active": true, "kinetic_energy": "S 94%", "motion": "stretches In–S"}, {"frequency_cm-1": 301, "symmetry": "Tg", "relative_intensity": null, "raman_active": true, "kinetic_energy": "S 86%", "motion": "stretches In–S"}, {"frequency_cm-1": 308, "symmetry": "Au", "relative_intensity": null, "raman_active": false, "kinetic_energy": "S 88%", "motion": "stretches In–S"}, {"frequency_cm-1": 313, "symmetry": "Tg", "relative_intensity": null, "raman_active": true, "kinetic_energy": "S 85%", "motion": "stretches In–S"}, {"frequency_cm-1": 315, "symmetry": "Eg", "relative_intensity": null, "raman_active": true, "kinetic_energy": "S 87%", "motion": "stretches In–S"}, {"frequency_cm-1": 316, "symmetry": "Eu", "relative_intensity": null, "raman_active": false, "kinetic_energy": "S 86%", "motion": "stretches In–S"}, {"frequency_cm-1": 319, "symmetry": "Tu", "relative_intensity": 14, "raman_active": false, "kinetic_energy": "S 88%", "motion": "stretches In–S"}, {"frequency_cm-1": 327, "symmetry": "Tg", "relative_intensity": null, "raman_active": true, "kinetic_energy": "S 84%, In 16%", "motion": "stretches In–S"}, {"frequency_cm-1": 327, "symmetry": "Tu", "relative_intensity": 2, "raman_active": false, "kinetic_energy": "S 86%", "motion": "stretches In–S"}]}, "structure": {"cell": {"a": 12.304}, "sites": [["In", "8c", 0.2237, 0.2237, 0.2237], ["In", "24d", 0.0355, 0.5603, 0.7256], ["Ge", "8c", 0.1009, 0.1009, 0.1009], ["S", "8c", 0.4234, 0.4234, 0.4234], ["S", "24d", 0.0771, 0.7464, 0.1691]], "relaxed_in": "r²SCAN", "starting_structure": "a measured one from the Crystallography Open Database"}, "ground_state": {"method": "r²SCAN", "program": "dft", "energy_above_hull_meV_per_atom": 0, "magnetic_order": "none"}, "notes_on_the_results": {"notes": ["The Born charges, as means over directions and each element's atoms, are 2.61 for In, −0.44 for Ge and −2.50 for S. A line's dipole needn't follow from the mean Born charges, since their principal values run from 2.05 to 3.09 for In and from −3.41 to −1.02 for S. A flat surface's strongest phonon polariton, at which the permittivity is −1, lies at 300 cm⁻¹."]}, "run_times": {"this_property": ["r²SCAN DFPT Γ-point phonons, permittivity and Born charges with their ground state (72 atoms, 3×3×3 k-mesh, further k-points of its own for the field's response): 27 s on one H100 GPU."]}}